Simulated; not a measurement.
{"step": "SiI3OCH3* → CH3O* + SiI3*", "face": "TaSi₂(10-12)", "about": "Part of a network of reactions for the thermal atomic layer deposition of TaSi2 on itself. The slab was cut from the crystal at rev-vdW-DF2's lattice (a = 4.800, c = 6.586 Å), and is 7.6 Å thick, with its lowest 52% of atoms held and Si outermost. In rev-vdW-DF2 it had the lowest surface energy of 24 endings of 6 low-index faces that aren't polar, each in its smallest cell, at chemical potentials midway between those of the film's equilibria with its two neighbouring solids. In rev-vdW-DF2's tests of this slab with Cl, CO and an adatom, a finer k-mesh than the energies' moved an energy of adsorption by up to 0.009 eV (0.6%), a wider cell (where the site was the same) by 0.01 eV (0.7%), and more held layers by 0.06 eV (3.8%), where the percentages are of those energies' mean size.", "method": "Plane-wave PAW DFT in our DFT code. rev-vdW-DF2 made the structures and vibrations, from starts that learned potentials proposed, and r²SCAN+rVV10, optB88-vdW and RPBE are single points on those structures. optB88-vdW is close kin to rev-vdW-DF2, so their agreement shows little, and RPBE has no dispersion, so it binds large fragments too weakly. A star marks what is adsorbed. Each fragment is alone in its cell on a clean face, where a film that grows is crowded and rough. Energies are electronic, with no zero-point energy unless they say so. The slab is Ta27Si60, with its lowest 45 atoms held, in a cell of 1.53 nm² by 27.5 Å, with a dipole correction. Its k-mesh is 2×2 shifted for structures and 3×3 shifted for energies, which are extrapolated from a Gaussian smearing of 0.2 eV. Each energy had a search for lower electronic states. rev-vdW-DF2's also tested for a magnet, and the other methods have spin only where it found one. Wavenumbers are with the slab held still, so by the reduced mass the stretch of a bond to one of its atoms is too low, by up to about half where that atom is much the lighter. Reactants and products are each at their lowest found, and apart, from runs that aren't among those timed here. For a metal complex that any cycle doses, a whole silane, H2, O2, O3 and N2O, that is only among the forms in which it lands from the gas. Free molecules and solids were relaxed in rev-vdW-DF2 too, in cells and meshes of their own, and each method has one cutoff for them and the slab. Atoms count as bonded within 1.22 times the sum of their covalent radii plus 0.1 Å, and hollows of different stacking aren't told apart.", "search": "The learned potential PET-MAD began 36 scans and 80 guesses with the bonds half made, and refined the lowest. Another learned potential climbed from 32 copies of the lowest tops. DFT tried 4 of the lowest paths, and a lower one may exist. Moves between sites and conformers are taken to be faster than the step. One calculator jumped between all these structures, which is the likely cause of any warning on its trajectory's energy.", "known_errors": ["Against 15 barriers of small molecules on Ru, Rh, Ir and NiAl, derived from measurements (three are those of functionals that match molecular beams, one of them RPBE), the mean absolute error was 0.41 eV (46% of the mean size) in rev-vdW-DF2, 0.50 (55%) in r²SCAN+rVV10, 0.35 (39%) in optB88-vdW and 0.16 (18%) in RPBE. On average rev-vdW-DF2 put the 7 from the gas 0.56 eV (77%) too low, the 5 splittings on the surface 0.29 eV (31%) too low and the 3 recombinations 0.28 eV (22%) too high. In rev-vdW-DF2, 29 differences between them of over 0.2 eV (0.87 on average) were 58% off, and 86% had the right sign. So rev-vdW-DF2 missed our pass mark (0.2 eV and 25%, with differences under 50% off and 85% right in sign). RPBE met it. Trends between faces are barely tested. No measured case had a halogen, a precursor or a large ligand, or was on Mo or a silicide.", "A random 162 steps were searched again on PET-MAD alone, about three times as hard and from another seed. In rev-vdW-DF2 its top was over 0.1 eV lower (about 14% of a typical barrier) in 24, and that much higher in 11. Only 10 of the lower ones were converged saddles that lead to the products, and those were at most 0.5 eV lower.", "As a test of the program alone, VASP made r²SCAN+rVV10 single points on the same structures for 1099 steps of smaller fragments without spin. Its barriers differed from our DFT code's by a mean 0.004 eV (0.6% of their mean size), and by at most 0.03."], "outcome": "On the lowest proposed path DFT couldn't converge this step's saddle, so the barrier is only an estimate, which may be too high or too low. The top is no stationary point: DFT relaxed it with its reacting coordinates held where PET-MAD's path was highest, and with springs on any other bond within the adsorbate that was about to part. Its distances from the slab were held too, as a first relaxation slid away from that point or was otherwise unsound. ", "reaction_energy_eV": {"rev-vdW-DF2": -1.29, "r²SCAN+rVV10": -1.26, "optB88-vdW": -1.2, "RPBE": -0.85, "range": "0.44 eV, 38% of their mean size (0.09 eV without RPBE)", "signs": "agree"}, "in_rev-vdW-DF2": {"apart": {"SiI3OCH3*": "I to 1 Ta", "CH3O*": "O to 1 Si and 1 Ta", "SiI3*": "Si to 1 Ta; I to 1 Si and 1 Ta"}, "at_the_top": {"bonds_to_the_slab_Å": {"I7–Ta(s)": [2.99], "I7–Si(s)": [3.05]}, "own_bonds_Å": {"C1–H2": 1.1, "C1–H3": 1.1, "C1–H4": 1.1, "C1–O5": 1.44, "O5–Si6": 1.68, "Si6–I7": 2.6, "Si6–I8": 2.47, "Si6–I9": 2.46}, "bader_charge_e": -0.15, "bader_charges_e": {"C1": 0.44, "H2": 0.03, "H3": 0.03, "H4": 0.01, "O5": -1.34, "Si6": 1.82, "I7": -0.29, "I8": -0.44, "I9": -0.42}, "work_function_eV": {"clean": 4.94, "with_it": 4.63}, "d_band_centre_of_the_bonded_atoms_when_clean_eV": 0.61, "largest_move_of_a_slab_atom_Å": 0.14, "wavenumbers_cm-1": "13 19 23 37 43 49 63 84 90 100 131 169 192 205 280 363 421 680 991 1118 1141 1410 1420 1435 2887 2973 3027"}}, "notes": ["SiI3OCH3* is taken as it lands from the gas, with no full bond from its Si to the slab. A form with one may be much lower, and may be the one in which it lands on another face.", "Past the top further bonds part, to give CH3O* + SiI2* + I*, so the path doesn't end at the equation's products, and any backward rate follows only from detailed balance.", "In RPBE the reactant lies above the free molecule at this structure, so that method's rates here mean little."], "run_times": ["a search for a fragment's poses with the learned potential PET-MAD (96 atoms): 512 s on 16 vCPUs (AMD EPYC).", "a search for a step's saddles with the learned potential PET-MAD (96 atoms): 3,200 s on 16 vCPUs (Intel Xeon).", "rev-vdW-DF2 search for a saddle and its ends in our DFT code, with the learned potential PET-MAD choosing the steps (96 atoms): 6,378 s on 16 vCPUs (AMD EPYC).", "rev-vdW-DF2 relaxation of a slab in our DFT code (87 atoms): 36 s on 16 vCPUs (AMD EPYC).", "rev-vdW-DF2 single point on a slab in our DFT code, with a search for lower electronic states, 3 runs (87 to 96 atoms): 43 to 578 s each on 16 vCPUs (AMD EPYC).", "r²SCAN+rVV10 single point on a slab in our DFT code, with a search for lower electronic states, 2 runs (87 to 96 atoms): 234 to 309 s each on 16 vCPUs (AMD EPYC).", "optB88-vdW single point on a slab in our DFT code, with a search for lower electronic states, 2 runs (87 to 96 atoms): 106 to 141 s each on 16 vCPUs (AMD EPYC, Intel Xeon).", "RPBE single point on a slab in our DFT code, with a search for lower electronic states, 2 runs (87 to 96 atoms): 67 to 72 s each on 16 vCPUs (AMD EPYC).", "searches for saddles and their ends with a learned potential, and not DFT (96 atoms): 19 s on one shared H100.", "rev-vdW-DF2 relaxation of a held top in our DFT code, with the learned potential PET-MAD choosing the steps (96 atoms): 125 s on 16 vCPUs (AMD EPYC).", "rev-vdW-DF2 force constants of an adsorbate by finite differences in our DFT code, 2 runs (96 atoms): 1,412 to 2,300 s each on 16 vCPUs (Intel Xeon)."]}